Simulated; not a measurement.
{"material": "amorphous In₃₆Sn₃₄Si₃₀ oxide", "nominal_atomic_percent": {"In": 12.77, "O": 64.54, "Si": 10.64, "Sn": 12.06}, "how_its_cells_were_made": "The learned potential PET-MAD-S 1.6 cooled 6 melts of about 100 atoms (starting temperature 3700 to 4200 K) at 81 to 93 K/ps, with its pressure corrected to DFT's, to 45% of their starting temperature, and then to 300 K in a few ps. VASP, in r²SCAN+rVV10 without spin, then relaxed each glass's atoms and volume at 0 K. Springs kept the hot anions from pairing. So fast a quench leaves more disorder than a real glass has, and the composition may really crystallise or unmix.", "cell": "Number 4 of 6. One cell's values scatter about the glass's.", "atoms_in_the_cell": {"In": 12, "O": 62, "Si": 10, "Sn": 12}, "structure": {"method": "A learned potential's quench, last relaxed in r²SCAN+rVV10 by our DFT code.", "cubic_cell_side_angstrom": 10.747, "positions_angstrom": {"In": [[10.17, 9.15, 7.3], [7.86, 3.48, 2.44], [0.73, 4.61, 1.69], [3.71, 5.62, 9.49], [1.16, 4.28, 8.29], [1.58, 0.17, 5.18], [10.23, 8.25, 0.82], [4.62, 1.78, 6.94], [6.35, 3.02, 10.23], [3.94, 9.68, 8.74], [6.59, 8.52, 6.92], [3.09, 3.55, 4.75]], "O": [[0.67, 6.66, 1.69], [7.44, 0.38, 9.94], [10.61, 10.54, 0.58], [8.57, 2.84, 10.23], [1.53, 8.02, 7.32], [4.22, 3.59, 3.04], [5.71, 0.23, 3.48], [2.34, 9.02, 4.69], [10.67, 5.69, 7.27], [8.12, 7.91, 0.1], [8.79, 5.42, 9.56], [2.63, 6.4, 4.68], [3.04, 3.67, 9.01], [10.74, 8.24, 9.37], [10.67, 1.65, 4.89], [1.95, 4.36, 6.32], [7.1, 6.87, 8.2], [10.19, 9.79, 5.18], [9.6, 0.78, 8.87], [5.27, 10.44, 0.91], [6.64, 2.01, 1.56], [8.01, 0.91, 4.16], [4.45, 9.03, 6.73], [1.43, 9.01, 1.66], [5.49, 7.34, 0.38], [0.1, 2.6, 7.32], [9.74, 4.09, 5.34], [1.02, 0.46, 2.95], [8.55, 1.94, 6.5], [8.18, 9.75, 7.55], [8.13, 6.69, 3.65], [1.74, 6.14, 9.31], [4.01, 5.33, 0.99], [5.66, 4.94, 9.18], [3.7, 0.93, 8.66], [4.74, 3.68, 6.14], [0.13, 7.08, 4.37], [6.16, 6.47, 5.49], [3.07, 1.55, 5.52], [8.97, 7.57, 6.39], [4.09, 6.37, 7.46], [2.53, 0.52, 0.69], [9.61, 9.16, 2.73], [5.88, 9.13, 8.98], [4.5, 2.77, 0.41], [3.55, 7.64, 2.23], [7.01, 4.35, 4.02], [6.91, 4.67, 0.72], [9.42, 1.86, 2.04], [1.07, 1.75, 9.5], [0.86, 0.02, 7.33], [7.22, 9.2, 4.91], [6.22, 2.15, 8.36], [0.2, 4.14, 10.2], [2.27, 3.36, 1.1], [7.53, 4.42, 7.05], [1.32, 4.3, 3.64], [2.73, 8.41, 9.68], [9.4, 4.54, 1.39], [7.69, 10.42, 1.58], [6.19, 0.49, 6.19], [5.69, 6.32, 2.88]], "Si": [[6.25, 0.48, 1.96], [9.4, 4.23, 10.53], [6.77, 0.03, 4.71], [1.48, 7.7, 8.95], [9.87, 2.6, 5.94], [0.28, 1.23, 8.25], [3.79, 3.75, 1.54], [6.76, 5.94, 4.03], [4.69, 6.71, 1.71], [1.31, 10.6, 1.45]], "Sn": [[8.74, 5.86, 7.44], [5.7, 5.16, 7.02], [7.69, 0.88, 7.9], [0.61, 5.33, 5.23], [9.11, 8.18, 4.42], [7.01, 6.25, 10.22], [3.15, 7.68, 6.1], [6.7, 9.37, 0.0], [9.03, 0.97, 0.26], [2.87, 2.02, 10.18], [1.8, 7.68, 3.17], [9.78, 0.39, 3.48]]}}, "density": {"method": "The volume that VASP's r²SCAN+rVV10 gave after the learned potential's quench.", "known_error": "It was 4% from the measured density (root mean square) in 45 oxide glasses and dense films.", "g_per_cm3": 5.45}, "thermal_conductivity": {"method": "Calculated by the harmonic theory of Allen and Feldman, in r²SCAN+rVV10 without spin, by our plane-wave PAW DFT code. That relaxed the cell's atoms again at its volume, to 0.003 eV/Å, and found its force constants by perturbation theory, at 500 eV and Γ. They were interpolated to 4×4×4 wavevectors, with the long-ranged forces of the Born charges. A mode's diffusivity sums its couplings to the others by the heat flux, and we gave that sum's delta function a Gaussian's standard deviation of 1.2 meV, which is four spacings of the lower half of the modes. The modes have Bose–Einstein statistics, and the structure is frozen at every temperature. Anharmonicity, the long free paths of sound waves, any electrons' heat and a film's interfaces are left out.", "known_error": "It usually reads low, and it failed its check on films. For about 55 bulk oxide glasses at room temperature, it gave a median 0.8 of the measured value, and 0.65 to 1.1 for eight in ten. About a quarter of those were measured as diffusivities, which we multiplied by our own heat capacities. For 19 oxide and nitride films the median was 0.8 too, but that range was 0.5 to 1.6, and it predicted the changes between one laboratory's films no better than assuming none. In–Zn and In–Ga–Zn oxides read 0.45 to 0.75, and no oxide of Hf or Zr could be checked. Other temperatures are nearly unchecked, and the cold values can be much lower still, as Si₃N₄'s was at 100 K.", "at_300_k_w_per_m_k": 0.641, "along_x_y_and_z_at_300_k_w_per_m_k": [0.627, 0.612, 0.685], "by_temperature_w_per_m_k": {"100 K": 0.367, "150 K": 0.479, "200 K": 0.553, "250 K": 0.605, "300 K": 0.641, "400 K": 0.687, "500 K": 0.712, "600 K": 0.728}}, "dielectric_response": {"method": "Perturbation theory in r²SCAN+rVV10 by our DFT code, on a shifted 2×2×2 mesh, with the ions' part from the harmonic modes at Γ. One soft mode can dominate that part in a cell.", "known_error": "These weren't themselves checked against measurements. In 356 oxide cells both constants were a median 2% above those of a method in VASP, whose static constant erred by about 25% against measured oxides. That one was 1.6 to 1.8 times too high for five of nine films with much La or Zr, and only 0.4 to 0.6 of the four highest measured constants, those of Nb₂O₅, SrTa₂O₆, LaLuO₃ and a bismuth borate.", "electronic_dielectric_constant": 3.61, "static_dielectric_constant": 11.2, "mean_born_charges_e": {"In": 3.33, "O": -1.93, "Si": 3.29, "Sn": 3.91}}, "run_times": ["r²SCAN+rVV10 relaxation, perturbation theory with a field and Allen–Feldman sums in our DFT code (96 atoms): 446 s on 16 vCPUs (AMD EPYC)."]}